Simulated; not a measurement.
{"formula": "TiAgZn", "space_group": "P4/nmm", "property": "plasma frequency and Fermi velocity", "method": {"name": "r²SCAN", "program": "The DFT code and BoltzTraP2 26.3.1", "known_error": "In our tests on 28 metals, its plasma frequencies missed the measured ones by 13% in the median and were mostly too high, most of all in the magnets Fe and FeSn, at 1.7 and 2.6 times the measured."}, "notes": ["BoltzTraP2 interpolated the bands from 507 irreducible k-points. The sums over the Fermi surface are at 300 K, without spin–orbit coupling. The plasma frequency is Drude's, unscreened. All electrons are taken to have one mean free path λ, which isn't calculated. Correlations that make electrons heavier are left out.", "These are the figures of the magnetic order that is given, and can change much with that order."], "caution": "The crystal's structure or ground state is in some doubt; see the notes after the results.", "values": {"plasma_frequency_eV": 3.99, "rms_fermi_velocity_1e5_m_per_s": 5.1, "resistivity_times_mean_free_path_1e-16_ohm_m2": 16.4, "lowest_plasma_frequency_eV": 2.92, "highest_plasma_frequency_eV": 4.43, "resistivity_times_mean_free_path_along_best_axis_1e-16_ohm_m2": 13.2, "resistivity_times_mean_free_path_along_worst_axis_1e-16_ohm_m2": 31.7}, "structure": {"origin_choice": 2, "cell": {"a": 2.816, "c": 12.212}, "sites": [["Ti", "2c", 0.25, 0.25, 0.0885], ["Ag", "2c", 0.25, 0.25, 0.4115], ["Zn", "2c", 0.25, 0.25, 0.7464]], "relaxed_in": "r²SCAN", "starting_structure": "a calculated one from the Alexandria database"}, "ground_state": {"method": "r²SCAN", "program": "dft", "energy_above_hull_meV_per_atom": 68, "magnetic_order": "antiferromagnetic"}, "notes_on_the_results": {"notes": ["The plasma frequency is 4.43 eV in the ab plane and 2.92 along c, with a root mean square of 3.99. On their own k-mesh, these sums have 0.38 states per eV and atom at the Fermi level.", "The resistivity times λ is 13.2 × 10⁻¹⁶ Ω m² in the ab plane and 31.7 along c, with a harmonic mean of 16.4.", "The remaining notes are on the crystal's structure and ground state.", "Only some starts reach its moments, and DFT often gives such a metal moments that the real one lacks, so this one's may not be real."]}, "run_times": {"this_property": ["r²SCAN single point with band energies (6 atoms, 900 k-points, bands at 90 k-points, spin-polarised): 50 s on 4 vCPUs (AMD EPYC).", "r²SCAN single point with band energies, 4 runs (6 atoms, 900 k-points, spin-polarised): from 18 s (bands at 220 k-points) to 26 s (bands at 320 k-points) on 16 vCPUs (AMD EPYC), summing to 92 s.", "BoltzTraP2, band interpolation and Boltzmann transport, 3 runs (6 atoms, 10 bands): from 7 s (90 irreducible k-points) to 11 s (220 irreducible k-points) on 4 vCPUs (Intel Xeon), summing to 28 s.", "Together these used 30 vCPU-minutes."]}}